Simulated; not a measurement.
{"formula": "KMg2ReN4", "space_group": "Pmn2_1", "property": "relaxed structure and formation energy", "method": {"name": "r²SCAN", "program": "dft", "known_error": "On compounds other than oxides and halides in our tests, it missed measured formation enthalpies by 0.06 eV per atom and volumes by 1.6% on average. Its competing phases and elements may have used any of our builds. Put on one zero, their energies agreed within 0.13 meV per atom in nine of ten, but about one magnetic run in fifty ended in another state."}, "notes": ["A learned potential took the relaxation's first steps, and DFT finished it. No distortion of lower symmetry was looked for, except any that an order of spins or orbitals brings, so the crystal may be unstable against one.", "The values with spin–orbit coupling rest on a further run, with no atom moved. All the others leave it out.", "The hull is built from a list of measured and predicted phases of these elements, in the same method. Most of those were relaxed by a learned potential and then loosely by DFT, which in a few left the potential's cell as it was.", "In our tests the cohesive energies of 22 transition metals missed by 0.4 eV per atom on average, and a compound carries its elements' errors in proportion.", "A label such as N1 counts that element's sites, in the structure's order.", "The formation energy is relative to bcc K, hcp Mg, hcp Re and N₂ molecules.", "Our list of phases has no other structure of this formula, so none was compared.", "The gap in r²SCAN is typically 20 to 30% too narrow, by our tests."], "values": {"formation_energy_eV_per_atom": -0.703, "energy_above_hull_meV_per_atom": 0, "cohesive_energy_eV_per_atom": 4.57, "band_gap_eV": 2.78, "gap_is_direct": false, "least_direct_gap_eV": 3.0, "density_g_per_cm3": 4.68, "volume_Å3_per_atom": 14.65, "magnetic_order": "none", "formation_energy_with_spin_orbit_eV_per_atom": -0.695, "band_gap_with_spin_orbit_eV": 2.73, "least_direct_gap_with_spin_orbit_eV": 2.95, "dimensions_of_bonding": 3, "is_polar": true, "nearest_neighbours_Å": {"Re–N": 1.8, "Mg–N": 2.08, "K–N": 2.57}, "neighbours": {"K": "6 N at 2.57 to 3.14 Å [2 more N at 3.65 Å]", "Mg": "4 N at 2.08 to 2.17 Å [MgN₄, with angles of 98 to 131°]", "Re": "4 N (2 at 1.80, 1 at 1.82 and 1 at 1.83 Å) [ReN₄ tetrahedron]", "N1": "1 Re at 1.83 Å, 2 Mg at 2.17 Å and 2 K at 2.69 and 2.90 Å", "N2": "1 Re at 1.82 Å, 2 Mg at 2.16 Å and 2 K at 2.75 and 3.14 Å", "N3": "1 Re at 1.80 Å, 2 Mg at 2.08 and 2.09 Å and 1 K at 2.57 Å"}, "shortest_distances_of_other_pairs_Å": {"Mg–Re": 3.24, "K–Mg": 3.32, "Mg–Mg": 3.4, "K–Re": 3.48}, "lowest_mixture_of_other_formulas": [{"formula": "Mg4ReN5", "space_group": "P-1", "share_of_atoms": 0.625, "formation_energy_eV_per_atom": -0.832, "structure_is_from": "our own calculations"}, {"formula": "K2ReN3", "space_group": "Cmce", "share_of_atoms": 0.375, "formation_energy_eV_per_atom": -0.489, "structure_is_by_analogy": true}], "energy_above_that_mixture_meV_per_atom": 0}, "structure": {"cell": {"a": 7.554, "b": 5.6, "c": 5.539}, "sites": [["K", "2a", 0, 0.192, 0], ["Mg", "4b", 0.2457, 0.3236, 0.4916], ["Re", "2a", 0, 0.7972, 0.4852], ["N", "2a", 0, 0.1231, 0.5186], ["N", "2a", 0, 0.7284, 0.164], ["N", "4b", 0.1904, 0.6632, 0.6266]], "relaxed_in": "r²SCAN", "before_relaxation": {"source": "a calculated one from the Alexandria database", "space_group": "Pmn2_1", "cell": {"a": 7.578, "b": 5.687, "c": 5.606}, "sites": [["K", "2a", 0, 0.184, 0], ["Mg", "4b", 0.2451, 0.3262, 0.4912], ["Re", "2a", 0, 0.7973, 0.4854], ["N", "2a", 0, 0.1227, 0.5189], ["N", "2a", 0, 0.7274, 0.1645], ["N", "4b", 0.1918, 0.6637, 0.6271]]}}, "notes_on_the_results": {"notes": ["Through its 4 N, Mg shares corners with 4 Mg (Mg–N–Mg 110 to 125°) and 4 Re. Through its 4 N, Re shares corners with 8 Mg. That count leaves out K.", "The relaxed crystal is itself among the listed phases, one from Alexandria.", "No moments survive from a start with parallel spins.", "The band gap is indirect, from the zone-boundary point k = (0, 0.5, 0) to the zone-boundary point k = (0.5, 0.5, 0.5). The least direct gap lies at the zone-boundary point k = (0.5, 0.5, 0.5). Here k is in the reciprocal axes of the conventional cell."]}, "run_times": {"relaxation_and_ground_state": ["The learned potential PET-MAD, first guess at the structure, which DFT may not use (16 atoms): 13 s on 4 vCPUs (AMD EPYC).", "r²SCAN single point, 3 runs (16 atoms): from 11 s (36 k-points) to 32 s (180 k-points) on 4 vCPUs (Intel Xeon), summing to 71 s.", "r²SCAN relaxation (16 atoms, 36 k-points, 5 steps): 19 s on 4 vCPUs (Intel Xeon).", "r²SCAN single point with band energies (16 atoms, 36 k-points, bands at 72 k-points): 8 s on 16 vCPUs (AMD EPYC).", "r²SCAN single point with band energies, 2 runs (16 atoms, 36 k-points): 16 s (bands at 13 k-points) and 22 s (bands at 31 k-points) on 4 vCPUs (Intel Xeon).", "r²SCAN+SOC single point with band energies (16 atoms, 36 k-points, bands at 14 k-points): 11 s on 16 vCPUs (AMD EPYC).", "Together these used 14 vCPU-minutes."]}}